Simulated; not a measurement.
{"fragment": "AlH3(N(CH3)3)", "formula": "AlC3H12N", "covered_by": "O*, 10 in the cell, or 9.8 a nm²", "face": "Ru(0001)", "about": "Part of a network of reactions for the thermal atomic layer deposition of Ru on itself. The slab was cut from the crystal at rev-vdW-DF2's lattice (a = 2.711, c = 4.276 Å), and is 6.4 Å thick, with its lowest 50% of atoms held. In rev-vdW-DF2's tests of this slab with Cl, CO and an adatom, a finer k-mesh than the energies' moved an energy of adsorption by up to 0.01 eV (0.5%), a wider cell (where the site was the same) by 0.01 eV (0.6%), and more held layers by 0.07 eV (3.3%), where the percentages are of those energies' mean size.", "method": "Plane-wave PAW DFT in our DFT code. rev-vdW-DF2 made the structures and vibrations, from starts that learned potentials proposed, and r²SCAN+rVV10, optB88-vdW and RPBE are single points on those structures. optB88-vdW is close kin to rev-vdW-DF2, so their agreement shows little. RPBE has no dispersion, so it binds large fragments too weakly, to the slab and to each other. A star marks what is adsorbed. Energies are electronic, with no zero-point energy unless they say so. PET-MAD ran with D3 dispersion. The slab is Ru64, with its lowest 32 atoms held, in a cell of 1.02 nm² by 25 Å, with a dipole correction. Its k-mesh is 2×2 shifted for structures and 3×3 shifted for energies, which are extrapolated from a Gaussian smearing of 0.2 eV. Each energy had a search for lower electronic states. rev-vdW-DF2's also tested for a magnet, and the other methods have spin only where it found one. In a bond or a structure the slab's atoms are marked (s) and the layer's (l), and z is from the slab's highest atom under the layer alone. Atoms count as bonded within 1.22 times the sum of their covalent radii plus 0.1 Å, and hollows of different stacking aren't told apart. Wavenumbers are with the slab held still, so by the reduced mass the stretch of a bond to one of its atoms is too low, by up to about half where that atom is much the lighter. The layer is held still too, so the stretch of a heavy atom's bond to one of its light atoms can be several times too low. The layer's copies are spectators, and whatever the equation names is added to them. Every structure has that same count, which stay whole on the slab but are arranged anew, and its energy is taken against the layer alone, as its own search arranged it, which needn't be the lowest way. What is added can squeeze the spectators into the rest of a small cell, which can cost more than on a wide face at this coverage. Only a metal atom that is added, bare or in a complex, may bond to spectators, and not if one of its ligands is their like. Any other bond to one counts as another species, and so as another step. Whether such a layer would form, or last at a process's temperature, isn't tested here.", "the_layer_alone_in_rev-vdW-DF2": {"copies_by_their_bonds": {"O to 3 Ru": 10}}, "known_errors": ["Against 9 binding energies of H, O and small molecules on Ru, Rh and Ir, derived from measurements, the mean absolute error was 0.33 eV (29% of the mean size) in rev-vdW-DF2, 0.49 (43%) in r²SCAN+rVV10, 0.33 (29%) in optB88-vdW and 0.29 (25%) in RPBE. In rev-vdW-DF2, all of them were too strong. RPBE's error is mostly that of NH₃ and two alkanes, which it binds too weakly or not at all. In rev-vdW-DF2, 7 differences between them of over 0.2 eV (0.61 on average) were 25% off, and 100% had the right sign. So rev-vdW-DF2 missed our pass mark (0.2 eV and 25%, with differences under 50% off and 85% right in sign). Trends between faces are barely tested. No measured case had a halogen, a precursor or a large ligand, or was on Mo or a compound.", "In all 26 whole reactions that were checked against tabulated enthalpies (of metal halides, carbonyls and RuO₄), all four methods put the way from the gaseous precursor to the film too far uphill, by a mean 1.6 to 1.9 eV a molecule (47% to 57% of the mean size). Their spread doesn't show this error, and how it's shared among the steps is unknown.", "That check is of clean faces. Among spectators only two values were checked, water's binding among O on Ru and CO's barrier to burning among O on Rh (with 0.44 of a layer, against the measured 0.5), and the mean absolute error was 0.18 eV (20% of the mean size) in rev-vdW-DF2, 0.33 (37%) in r²SCAN+rVV10, 0.18 (21%) in optB88-vdW and 0.27 (30%) in RPBE. These are too few for a pass.", "A lower arrangement may exist. A fragment that is no step's reactant has seldom had such a start.", "Of 161 random states and tops on covered faces, a search twice as long from another seed found one lower by over 0.1 eV for 29 (18%), by 1.12 eV at most, and only a higher one for 25. It found one for 1 of the 2 that had none.", "In 14 random cases with no spin in the narrower cells, VASP's r²SCAN+rVV10 gave the saddles' heights over their two ends within 0.008 eV of this program's on average (1.0% of their mean size), and 0.04 eV at worst."], "search": "The learned potential PET-MAD relaxed 56 starts, and then 32 changes to the lowest. The starts brought the free molecule down onto the layer or into a hole in it, or took its poses from the clean face, so a lower form may lie behind a barrier. Some were set aside, as it broke up (23 starts). Another learned potential relaxed the lowest again. DFT relaxed 3 of the proposed structures.", "reaction": "AlH3(N(CH3)3)(g) → AlH3(N(CH3)3)*", "its_energy_eV": {"covered": {"rev-vdW-DF2": -3.64, "r²SCAN+rVV10": -4.3, "optB88-vdW": -3.52, "RPBE": -2.27, "range": "2.03 eV, 59% of their mean size (0.78 eV without RPBE)", "signs": "agree"}, "clean": {"rev-vdW-DF2": -4.16, "r²SCAN+rVV10": -4.76, "optB88-vdW": -3.97, "RPBE": -3.03}}, "rise_from_the_clean_face_eV": {"rev-vdW-DF2": 0.52, "r²SCAN+rVV10": 0.46, "optB88-vdW": 0.45, "RPBE": 0.76, "range": "0.31 eV, 57% of their mean size (0.07 eV without RPBE)", "signs": "agree"}, "in_rev-vdW-DF2": {"bonded": "Al to 3 Ru; H to 1 Ru (×3)", "bonded_on_the_clean_face": "Al to 3 Ru; H to 1 Ru (×3)", "bonds_to_the_slab_Å": {"Al1–Ru(s)": [2.47, 2.47, 2.48], "H15–Ru(s)": [1.72], "H16–Ru(s)": [1.72], "H17–Ru(s)": [1.73]}, "own_bonds_Å": {"Al1–N6": 1.97, "C2–N6": 1.49, "N6–C7": 1.49, "N6–C11": 1.49, "Al1–H15": 1.81, "Al1–H16": 1.81, "Al1–H17": 1.8}, "bader_charge_e": 0.9, "bader_charges_e": {"Al1": 2.21, "C2": 0.27, "N6": -1.17, "C7": 0.27, "C11": 0.27}, "work_function_eV": {"the_layer_alone": 6.38, "with_it": 3.6}, "wavenumbers_cm-1": "37 48 63 152 158 162 227 264 267 280 281 398 406 407 545 546 549 571 795 967 969 1033 1039 1060 1065 1089 1090 1220 1220 1233 1399 1399 1430 1432 1433 1438 1458 1459 1463 1572 1594 1610 2937 2940 2942 3021 3021 3022 3039 3041 3041", "to_the_nearest_spectators_Å": ["H15–O(l) 3.93", "H15–O(l) 3.94", "H16–O(l) 3.94"], "structure_Å": "Al1 0.00 0.00 1.74; C2 0.05 1.39 4.20; H3 -0.85 1.90 3.84; H4 0.94 1.91 3.80; H5 0.08 1.39 5.30; N6 0.04 -0.02 3.71; C7 -1.17 -0.74 4.20; H8 -1.17 -0.76 5.30; H9 -2.07 -0.22 3.84; H10 -1.18 -1.76 3.80; C11 1.28 -0.74 4.14; H12 1.27 -1.76 3.74; H13 2.16 -0.22 3.74; H14 1.32 -0.76 5.24; H15 1.55 0.91 1.57; H16 -0.01 -1.80 1.57; H17 -1.55 0.90 1.58; Ru(s) 1.39 0.81 -0.14; Ru(s) -0.01 -1.60 -0.14; Ru(s) -1.40 0.81 -0.13; O(l) 4.04 3.93 1.17; O(l) 5.42 1.54 1.16; O(l) 1.37 -5.46 1.16"}, "doubts": ["Some of these results are doubtful; see the notes after them."], "notes_on_the_results": {"doubts": ["On PET-MAD 23 of 56 starts of AlH3(N(CH3)3)* broke up, so it may split where it reaches the slab, as most of those starts put it in a ready hole in the layer. Its state is only the lowest that stayed whole.", "On PET-MAD 41 of 112 starts of AlH3(N(CH3)3)* on the clean face broke up, so it may split as it lands. Its state is only the lowest that stayed whole."]}, "run_times": ["a search for a fragment's layers with the learned potential PET-MAD (82 atoms): 707 s on 16 vCPUs (AMD EPYC).", "anneals by molecular dynamics, and relaxations with a learned potential, and not DFT (74 atoms): 107 s on one shared H100.", "relaxations with a learned potential, and not DFT, 2 runs (74 to 91 atoms): 1 s each on one shared H100.", "rev-vdW-DF2 relaxation of a slab in our DFT code, 7 runs (74 to 91 atoms): 36 to 690 s each on 16 vCPUs (AMD EPYC, Intel Xeon).", "rev-vdW-DF2 single point on a slab in our DFT code, with a search for lower electronic states, 5 runs (74 to 91 atoms): 19 to 1,492 s each on 16 vCPUs (AMD EPYC, Intel Xeon).", "a search for a fragment's poses with the learned potential PET-MAD (81 atoms): 772 s on 16 vCPUs (AMD EPYC).", "a search for a fragment's poses among spectators with the learned potential PET-MAD (91 atoms): 1,114 s on 16 vCPUs (Intel Xeon).", "r²SCAN+rVV10 single point on a slab in our DFT code, with a search for lower electronic states, 3 runs (74 to 91 atoms): 116 to 384 s each on 16 vCPUs (AMD EPYC, Intel Xeon).", "optB88-vdW single point on a slab in our DFT code, with a search for lower electronic states, 3 runs (74 to 91 atoms): 38 to 520 s each on 16 vCPUs (AMD EPYC, Intel Xeon).", "RPBE single point on a slab in our DFT code, with a search for lower electronic states, 3 runs (74 to 91 atoms): 33 to 141 s each on 16 vCPUs (AMD EPYC, Intel Xeon).", "rev-vdW-DF2 force constants of an adsorbate by finite differences in our DFT code, 3 runs (91 atoms): 594 to 1,884 s each on 16 vCPUs (AMD EPYC, Intel Xeon).", "rev-vdW-DF2 relaxation with a molecule's height held in our DFT code, with the learned potential PET-MAD choosing the steps, 2 runs (91 atoms): 69 to 89 s each on 16 vCPUs (AMD EPYC, Intel Xeon)."]}